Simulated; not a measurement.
{"formula": "SeF", "space_group": "P1", "property": "orbital make-up of the electronic states", "method": {"name": "r²SCAN+rVV10, with Löwdin's projections of the states", "program": "our DFT code", "known_error": "In our tests on 61 crystals, our DFT code and VASP agreed within 0.05 eV on a centre and 1 point on a share nine times in ten, but another choice of orbitals often changes a share by 10 to 60% of itself, and typically moves a centre by 0.1 eV, or by 0.3 for an early metal's d and 0.7 for a metal's p."}, "notes": ["Our DFT code projects the states on free atoms' orbitals, made orthogonal by Löwdin's method, and our own script averages over energy, so counts and shares are approximate.", "A shell's centre is the mean energy of the middle 80% of its filled states, over all its element's atoms, and its marks are the means around their 10% and 90% points. Its count includes its share of the bonds, so a formally empty shell has one too.", "What a shell has below the lowest energy that is counted, as in the 2s bands of N, O and F, is left out, so its count can be short.", "Energies are from the valence-band top, and states are counted down to −12 eV. A shell may have gaps between its marks, so its centre is a mean and needn't be a level. Weight in a distant band can pull a mark far out, and the centre too.", "The shares of the highest filled and the lowest empty state are means over any states that are degenerate with them. Those within 0.3 eV can differ, since a flatter band nearby can outweigh that state.", "The rest of the states lies in shells that aren't named, such as most elements' outer s, or in no orbital, as between the atoms.", "These states are calculated without spin–orbit coupling, which would split Se 4p.", "The remaining notes are on the crystal's structure and ground state.", "The gap of a halide in r²SCAN+rVV10 is typically 25 to 35% too narrow, by our tests."], "caution": "The crystal's structure or ground state is in some doubt; see the notes after the results.", "values": {"filled_shells": {"Se 4p": {"electrons_per_atom": 3.3, "centre_eV": -2.93, "lower_mark_eV": -7.4, "upper_mark_eV": -0.3}, "F 2p": {"electrons_per_atom": 5.3, "centre_eV": -5.3, "lower_mark_eV": -8.2, "upper_mark_eV": -3.5}}, "shares_within_0.3_eV_of_the_valence_band_top_percent": {"Se 4p": 96, "F 2p": 2, "the rest": 2}, "shares_within_0.3_eV_of_the_conduction_band_bottom_percent": {"Se 4p": 77, "F 2p": 13, "the rest": 11}, "shares_of_the_highest_filled_state_percent": {"Se 4p": 97, "F 2p": 1, "the rest": 2}, "shares_of_the_lowest_empty_state_percent": {"Se 4p": 80, "F 2p": 7, "the rest": 13}}, "structure": {"cell": {"a": 4.872, "b": 6.812, "c": 6.392, "alpha": 72.24, "beta": 69.68, "gamma": 62.63}, "sites": [["Se", "1a", 0, 0, 0], ["Se", "1a", -0.0669, 0.7393, 0.4885], ["Se", "1a", 0.1145, 0.1877, 0.1968], ["Se", "1a", 0.5137, 0.2812, 0.929], ["F", "1a", -0.136, 0.6499, 0.7812], ["F", "1a", 0.181, 0.4471, 0.464], ["F", "1a", 0.6361, 0.6831, 0.4633], ["F", "1a", 0.6238, 0.0069, 0.5486]], "relaxed_in": "r²SCAN+rVV10", "starting_structure": "a calculated one from the Alexandria database"}, "ground_state": {"method": "r²SCAN+rVV10", "program": "our DFT code", "energy_above_hull_meV_per_atom": 60, "magnetic_order": "none"}, "notes_on_the_results": {"notes": ["The remaining notes are on the crystal's structure and ground state.", "The crystal's relaxation moved far from the starting structure.", "Another structure of this formula, one from Alexandria in space group P1 too but with its atoms arranged differently, lies 28 meV per atom below the crystal."]}, "run_times": {"this_property": ["Our DFT code, r²SCAN+rVV10 single point with density of states (8 atoms, 150 k-points, 1,300-point k-mesh for the density of states): 49 s on 16 vCPUs (AMD EPYC)."]}}